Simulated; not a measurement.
{"formula": "ScNb3(PO4)6", "space_group": "R3", "property": "relaxed structure and formation energy", "method": {"name": "r²SCAN", "program": "dft", "known_error": "On oxides and halides in our tests, it missed measured formation enthalpies by 0.07 eV per atom and volumes by 1% on average. Its competing phases and elements may have used any of our builds. Put on one zero, their energies agreed within 0.13 meV per atom in nine of ten, but about one magnetic run in fifty ended in another state."}, "notes": ["A learned potential took the relaxation's first steps, and DFT finished it. No distortion of lower symmetry was looked for, except any that an order of spins or orbitals brings, so the crystal may be unstable against one.", "The hull is built from a list of measured and predicted phases of these elements, in the same method. Most of those were relaxed by a learned potential and then loosely by DFT, which in a few left the potential's cell as it was.", "In our tests the cohesive energies of 22 transition metals missed by 0.4 eV per atom on average, and a compound carries its elements' errors in proportion.", "A label such as Nb1 counts that element's sites, in the structure's order.", "Our list of phases has no other structure of this formula, so none was compared.", "In a wide-gap oxide of Ti, V, Nb, Ta, Mo or W, the gap in r²SCAN is typically 0 to 15% below the measured edge of absorption, by our tests."], "values": {"formation_energy_eV_per_atom": -2.713, "energy_above_hull_meV_per_atom": 0, "cohesive_energy_eV_per_atom": 6.0, "band_gap_eV": 3.49, "gap_is_direct": false, "least_direct_gap_eV": 3.5, "density_g_per_cm3": 3.03, "volume_Å3_per_atom": 14.39, "magnetic_order": "none", "dimensions_of_bonding": 3, "is_polar": true, "nearest_neighbours_Å": {"P–O": 1.49, "Nb–O": 1.94, "Sc–O": 2.06}, "neighbours": {"Sc": "6 O (3 at 2.06 and 3 at 2.09 Å) [ScO₆ octahedron]", "Nb1, Nb2 and Nb3": "6 O at 1.94 to 2.00 Å [NbO₆ octahedron, angles 88 to 94°]", "P1 and P2": "4 O at 1.49 to 1.55 Å", "O1, O3, O4, O5, O6 and O8": "1 P at 1.54 to 1.55 Å and 1 Nb at 1.94 to 2.00 Å (P–O–Nb 152 to 161°)", "O2 and O7": "1 P at 1.49 Å and 1 Sc at 2.06 to 2.09 Å (P–O–Sc 149 to 151°)"}, "lowest_mixture_of_other_formulas": [{"formula": "NbO(PO4)", "space_group": "P2_1/c", "share_of_atoms": 0.618, "formation_energy_eV_per_atom": -2.694, "structure_is_from": "the Materials Project"}, {"formula": "ScP3O9", "space_group": "I-43d", "share_of_atoms": 0.382, "formation_energy_eV_per_atom": -2.686, "structure_is_from": "the Materials Project"}], "energy_above_that_mixture_meV_per_atom": -22}, "structure": {"cell": {"a": 8.711, "c": 22.329}, "sites": [["Sc", "3a", 0, 0, 0.001], ["Nb", "3a", 0, 0, 0.2197], ["Nb", "3a", 0, 0, 0.5017], ["Nb", "3a", 0, 0, 0.7189], ["P", "9b", 0.0516, 0.3858, 0.7764], ["P", "9b", 0.0561, 0.6724, 0.2777], ["O", "9b", 0.0254, 0.8317, 0.2695], ["O", "9b", 0.0503, 0.2128, 0.0566], ["O", "9b", 0.0478, 0.2071, 0.7667], ["O", "9b", 0.1462, 0.4761, 0.1217], ["O", "9b", 0.1539, 0.668, 0.2211], ["O", "9b", 0.161, 0.4708, 0.8335], ["O", "9b", 0.1642, 0.7167, 0.6179], ["O", "9b", 0.1806, 0.7161, 0.3321]], "relaxed_in": "r²SCAN", "before_relaxation": {"source": "a guess, made by putting other elements into another crystal's structure, and relaxing or resizing it with learned potentials", "space_group": "R3", "cell": {"a": 8.719, "c": 22.238}, "sites": [["Sc", "3a", 0, 0, 0], ["Nb", "3a", 0, 0, 0.22], ["Nb", "3a", 0, 0, 0.5009], ["Nb", "3a", 0, 0, 0.7192], ["P", "9b", 0.0519, 0.3849, 0.7764], ["P", "9b", 0.0556, 0.6722, 0.2771], ["O", "9b", 0.0304, 0.8348, 0.2698], ["O", "9b", 0.0458, 0.2114, 0.0559], ["O", "9b", 0.0471, 0.2057, 0.7679], ["O", "9b", 0.1465, 0.4754, 0.1211], ["O", "9b", 0.1535, 0.667, 0.2205], ["O", "9b", 0.1605, 0.4714, 0.8337], ["O", "9b", 0.162, 0.7115, 0.6161], ["O", "9b", 0.1776, 0.7111, 0.3322]]}}, "notes_on_the_results": {"notes": ["Through its 6 O, Sc shares corners with 6 P. Through its 6 O, each Nb shares corners with 6 P. Through its 4 O, each P shares corners with 1 Sc and 3 Nb.", "The formation energy is relative to hcp Sc (ferromagnetic in r²SCAN, unlike the real metal; the moments lower that metal by about 40 meV per Sc atom), bcc Nb, black P (measured enthalpies usually start from red P or else from white P, which lies higher) and O₂ molecules.", "The relaxed crystal is itself among the listed phases, one built by analogy with a form of TiNb₃P₆O₂₄.", "No moments survive from a start with parallel spins.", "The band gap is indirect, from Γ to the zone-boundary point k = (0, 0, 1.5). The least direct gap lies at a point near k = (0.29, −0.22, 0.42). Here k is in the reciprocal axes of the conventional cell."]}, "run_times": {"relaxation_and_ground_state": ["The learned potential PET-MAD, first guess at the structure, which DFT may not use (34 atoms): 19 s on 4 vCPUs (AMD EPYC).", "r²SCAN single point, 2 runs (34 atoms): 11 s (25 k-points, spin-polarised) and 19 s (98 k-points) on 16 vCPUs (AMD EPYC).", "r²SCAN relaxation (34 atoms, 25 k-points, 6 steps): 21 s on 16 vCPUs (AMD EPYC).", "r²SCAN single point with band energies, 3 runs (34 atoms, 25 k-points): from 15 s (bands at 15 k-points) to 37 s (bands at 50 k-points) on 16 vCPUs (AMD EPYC), summing to 76 s.", "Together these used 35 vCPU-minutes."]}}